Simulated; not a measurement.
{"formula": "TbCo2In", "space_group": "Pmma", "property": "plasma frequency and Fermi velocity", "method": {"name": "r²SCAN", "program": "Our DFT code and BoltzTraP2 26.3.1", "known_error": "In our tests on 28 metals, its plasma frequencies missed the measured ones by 13% in the median and were mostly too high, most of all in the magnets Fe and FeSn, at 1.7 and 2.6 times the measured."}, "notes": ["BoltzTraP2 interpolated the bands from 880 irreducible k-points. The sums over the Fermi surface are at 300 K, without spin–orbit coupling. The plasma frequency is Drude's, unscreened. All electrons are taken to have one mean free path λ, which isn't calculated. Correlations that make electrons heavier are left out.", "These are the figures of the magnetic order that is given, and can change much with that order.", "The remaining notes are on the crystal's structure and ground state.", "Tb is calculated as trivalent, with its 4f electrons held in the core, so their moment and levels are left out. Its PAW file is pslibrary's, regenerated with an added f projector that was set by agreement with VASP.", "r²SCAN puts the magnetic metals Cr, Fe and Co too low in energy beside many of their compounds, so one that has been made can seem unstable, most of all where that element is among its competing phases.", "r²SCAN can give a metal moments that are too large, or that the real one lacks, and can choose the wrong order."], "caution": "The crystal's structure or ground state is in some doubt; see the notes after the results.", "structure": {"cell": {"a": 4.987, "b": 3.993, "c": 7.292}, "sites": [["Tb", "2e", 0.25, 0, 0.2904], ["Co", "2b", 0, 0.5, 0], ["Co", "2e", 0.25, 0, 0.918], ["In", "2f", 0.25, 0.5, 0.6493]], "relaxed_in": "r²SCAN", "starting_structure": "a calculated one from the Materials Project"}, "values": {"plasma_frequency_eV": 2.63, "rms_fermi_velocity_1e5_m_per_s": 2.94, "resistivity_times_mean_free_path_1e-16_ohm_m2": 22.6, "lowest_plasma_frequency_eV": 1.54, "highest_plasma_frequency_eV": 3.38, "resistivity_times_mean_free_path_along_best_axis_1e-16_ohm_m2": 15.2, "resistivity_times_mean_free_path_along_worst_axis_1e-16_ohm_m2": 62.3}, "ground_state": {"method": "r²SCAN", "program": "our DFT code", "energy_above_hull_meV_per_atom": 16, "magnetic_order_without_4f_moments": "antiferromagnetic", "kind_of_order_is_decided_in_this_method": false}, "notes_on_the_results": {"notes": ["The plasma frequency is 3.38 eV along b, 2.64 along a and 1.54 along c, with a root mean square of 2.63. On their own k-mesh, these sums have 0.55 states per eV and atom at the Fermi level.", "The resistivity times λ is 15.2 × 10⁻¹⁶ Ω m² along b, 19.5 along a and 62.3 along c, with a harmonic mean of 22.6.", "The remaining notes are on the crystal's structure and ground state.", "The magnetic order is undecided, since the lowest states are too close to rank with confidence."]}, "run_times": {"this_property": ["Our DFT code, r²SCAN single point with band energies, 9 runs (16 atoms, 288 k-points, spin-polarised): from 43 s (bands at 144 k-points) to 1.7 min (bands at 342 k-points) on 16 vCPUs (AMD EPYC), summing to 10 min.", "BoltzTraP2, band interpolation and Boltzmann transport, 4 runs (16 atoms): from 4 s (20 bands, 60 irreducible k-points) to 10 s (22 bands, 880 irreducible k-points) on 4 vCPUs (AMD EPYC), summing to 23 s.", "Together these used 2.7 vCPU-hours."]}}